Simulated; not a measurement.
{"material": "Co₂Si on β-Ga₂O₃(001)", "family": "contacts to zinc oxide and gallium oxide", "design": {"semiconductor": "beta-Ga2O3", "face": "(001)", "contact": "Co2Si"}, "name": "Co₂Si on β-Ga₂O₃(001)", "semiconductor": "beta-Ga2O3", "semiconductor_face": "(001)", "contact": "Co2Si", "contact_structure": "Co₂Si type", "contact_space_group": "Pnma", "spin": "collinear, started from parallel moments", "terminating_element": null, "segregated_element": null, "method": "Periodic cells of alternating semiconductor and contact, each with two interfaces and its own orientation of the contact, which takes the strain. The learned potential PET-MAD chose each cell's endings and arrangement. The DFT code then relaxed all but the semiconductor's middle in r²SCAN (PAW, 480 eV). A barrier joins r²SCAN's Fermi level to the bulk's HSE06 band edges through the electrostatic potential in that middle. It and the interface energy are means of the cell's two interfaces. The interface energy is against the bulk semiconductor and the strained contact, whose strain energy is r²SCAN's, at the chemical potentials given, which are in the middle of any range that is left free, and against the pure element for any added atoms. What any stress in that crystal adds to their difference is taken out. The comparison with measurements doesn't test that strain energy. The interface energy with no reservoir has each cell at the potentials that favour it least, of those that the two crystals allow. A relaxation has settled once its forces are under 0.12 eV/Å and the next step promises under 0.03 eV, or once they are under 0.35 eV/Å and two steps have gained under 0.03 eV.", "check_against_measurements": {"summary": "This method failed its comparison with measurements on such contacts. Against published electron barriers of 28 contacts on ZnO and β-Ga₂O₃, it was 0.57 eV off (root mean square), and 0.28 eV too low on average. The difference between two contacts was 0.75 eV off, which is worse than the 0.25 eV of predicting none, as it makes barriers vary with the metal far more than measured ones do. Compounds and interface energies are unchecked. That comparison came before the search was made to favour stoichiometric faces, and a rerun of most of its cases was still worse than predicting none. The calculated gaps of ZnO and β-Ga₂O₃ are only 2.50 and 4.19 eV, against a measured 3.35 (as quoted in Allen's thesis, University of Canterbury, 2008) and 4.88 (as quoted by Mock et al., Physical Review B 96, 245205, 2017), so hole barriers are probably too low. So these values are this method's, and aren't known to be a real contact's.", "properties": {}}, "notes": ["with one cell, the barrier is that of the arrangement found, and another search could give a different one", "every interface is clean and at 0 K; the search lets the outer 3 to 4 Å of each crystal mix, which for a reactive metal can take up most or all of the contact, as that may be only 11 Å thick", "the search is short and can miss the lowest arrangement, and the barriers have no image lowering or band bending", "the k-mesh is shifted to leave out the zone's centre, so states at a band's very edge aren't sampled; a negative barrier means that the Fermi level lies in the band, and its size is rough", "in choosing the cells, any more or less O than a stoichiometric face has was priced at whichever end of the semiconductor's range of chemical potentials favours it least"], "caution": "Some of these results are doubtful; see the notes after them.", "electron_barrier_eV": 0.38, "hole_barrier_eV": 3.8, "hse06_band_gap_eV": 4.19, "interface_energy_J_per_m2": 1.37, "interface_energy_with_no_reservoir_J_per_m2": 1.7, "values_are": "means over the cells", "cells_without_a_result": 0, "barrier_standard_error_eV": 0.27, "barrier_standard_error_is": "from the 0.27 eV by which such a contact's cells usually scatter", "chemical_potentials_against_the_elements_eV": {"Ga": -2.61, "O": -1.74, "Co": -0.25, "Si": -0.5}, "cells": [{"contact_face": "(001)", "contact_strains_percent": [4.2, -0.6], "area_angstrom2": 37.2, "formula": "Co26Ga32O48Si16", "electron_barrier_eV": 0.38, "hole_barrier_eV": 3.8, "interface_energy_J_per_m2": 1.37, "rough_electron_barriers_at_the_semiconductors_upper_and_lower_faces_from_the_field_in_its_middle_eV": [0.33, 0.44], "k_mesh": [4, 4, 1], "largest_force_eV_per_angstrom": 0.045, "relaxation_settled": true, "thickest_mixed_layer_angstrom": 0.0, "contact_atoms": 42, "contact_atoms_over_3.6_angstrom_from_the_semiconductors": 26, "structure_from_the_learned_potential": {"lattice_angstrom": [[-6.077, 0.0, 0.0], [1.519, -6.128, 0.0], [-0.98, -2.235, 35.149]], "species": ["Co", "Co", "Co", "Co", "Si", "Si", "Co", "Co", "Si", "Co", "Si", "O", "O", "Ga", "Ga", "O", "O", "Ga", "Ga", "O", "O", "O", "O", "Ga", "Ga", "O", "O", "Ga", "Ga", "O", "O", "O", "O", "Ga", "Ga", "O", "O", "Ga", "Ga", "O", "O", "O", "O", "Ga", "Ga", "O", "O", "Ga", "Ga", "O", "O", "O", "O", "Ga", "Ga", "O", "O", "Ga", "Ga", "O", "O", "O", "O", "Ga", "Ga", "O", "O", "Ga", "Ga", "O", "O", "O", "O", "Ga", "Ga", "O", "O", "Ga", "Ga", "O", "O", "O", "O", "Ga", "Ga", "O", "O", "Ga", "Ga", "O", "O", "Si", "Si", "Si", "Co", "Co", "Co", "Si", "Co", "Co", "Co", "Co", "Si", "Si", "Co", "Co", "Co", "Co", "Si", "Si", "Co", "Co", "Co", "Co", "Si", "Si", "Co", "Co", "Co", "Co", "Si", "Si"], "cartesian_positions_angstrom": [[-4.276, -3.587, -14.357], [-2.069, -0.539, -14.382], [-2.261, -5.016, -14.009], [-0.217, -2.176, -13.921], [-4.198, -1.379, -13.201], [-0.231, -4.414, -13.248], [1.636, -5.924, -13.389], [-2.437, -2.653, -12.682], [-1.344, -0.832, -12.105], [-4.81, -3.312, -11.998], [-3.1, -4.813, -12.054], [-2.971, -5.759, -10.683], [-0.004, -6.11, -10.673], [-3.009, -2.67, -10.303], [-0.106, -2.699, -10.241], [-4.608, -3.765, -9.945], [-1.536, -3.729, -9.712], [-4.551, -5.64, -9.429], [-1.507, -5.62, -9.409], [-3.076, -1.415, -8.886], [0.006, -1.408, -8.875], [0.006, -5.504, -8.106], [-3.054, -5.505, -8.088], [-4.557, -1.297, -7.43], [-1.521, -1.296, -7.413], [-4.56, -3.204, -7.172], [-1.521, -3.182, -7.08], [-0.001, -4.16, -6.78], [-3.042, -4.162, -6.781], [0.003, -0.937, -6.282], [-3.041, -0.93, -6.284], [-3.042, -4.652, -5.033], [0.003, -4.658, -5.035], [0.0, -1.377, -4.484], [-3.038, -1.377, -4.484], [-4.557, -2.371, -4.196], [-1.519, -2.371, -4.196], [-4.557, -4.28, -3.866], [-1.519, -4.28, -3.866], [0.0, -0.043, -3.178], [-3.038, -0.043, -3.178], [-3.038, -4.115, -2.462], [0.0, -4.115, -2.462], [-3.038, -6.005, -1.775], [0.0, -6.005, -1.775], [-4.557, -1.787, -1.445], [-1.519, -1.787, -1.445], [-3.038, -2.78, -1.156], [0.0, -2.78, -1.156], [-4.557, -5.652, -0.616], [-1.519, -5.652, -0.616], [-3.038, -3.248, 0.616], [0.0, -3.248, 0.616], [-4.557, -6.119, 1.156], [-1.519, -6.119, 1.156], [-4.557, -0.985, 1.445], [-1.519, -0.985, 1.445], [-4.557, -2.894, 1.775], [-1.519, -2.894, 1.775], [-4.557, -4.785, 2.462], [-1.519, -4.785, 2.462], [-3.038, -2.729, 3.178], [0.0, -2.729, 3.178], [-3.038, -4.619, 3.866], [0.0, -4.619, 3.866], [-4.557, -0.401, 4.196], [-1.519, -0.401, 4.196], [-3.038, -1.394, 4.484], [0.0, -1.394, 4.484], [-4.561, -4.245, 5.031], [-1.514, -4.25, 5.037], [-3.034, -1.835, 6.283], [-0.006, -1.822, 6.284], [-4.558, -4.73, 6.776], [-1.514, -4.737, 6.783], [-3.038, -5.697, 7.108], [0.005, -5.671, 7.211], [-4.552, -1.462, 7.429], [-1.527, -1.456, 7.438], [-4.574, -3.4, 8.095], [-1.505, -3.415, 8.114], [-0.03, -1.334, 8.835], [-3.005, -1.311, 8.85], [-3.036, -3.325, 9.393], [-0.018, -3.212, 9.441], [-3.046, -5.201, 9.848], [0.01, -5.029, 10.243], [-6.006, -0.164, 10.319], [-3.107, -0.141, 10.358], [-4.495, -2.825, 10.543], [-1.61, -2.992, 10.661], [-4.441, -1.999, 11.988], [0.021, -5.066, 12.139], [-1.658, -2.563, 12.28], [-0.226, -0.81, 12.521], [-2.869, -0.588, 12.749], [0.279, -3.171, 13.234], [-3.344, -5.225, 13.215], [-3.325, -2.951, 13.774], [0.646, -5.657, 14.328], [-1.438, -4.432, 14.206], [-4.91, -1.119, 14.41], [0.79, -3.416, 15.31], [-2.855, -0.404, 15.19], [-3.504, -4.826, 15.485], [-1.15, -1.979, 14.99], [-3.613, -2.275, 16.245], [-0.093, -5.057, 16.572], [-1.858, -3.617, 16.47], [-5.887, -0.565, 16.439], [0.206, -2.709, 17.347], [-2.252, -6.026, 17.251], [-3.987, -4.348, 17.84], [-1.757, -1.271, 17.535], [-3.78, -2.157, 18.53], [0.199, -5.249, 18.742], [-1.641, -3.912, 18.714], [-5.542, -0.645, 18.772], [0.671, -3.237, 19.76], [-3.004, -0.334, 19.615], [-3.245, -4.978, 20.032], [-1.17, -1.872, 19.598]]}, "structure_relaxed_in_r2scan": {"lattice_angstrom": [[-6.077, 0.0, 0.0], [1.519, -6.128, 0.0], [-0.918, -2.331, 35.273]], "species": ["Co", "Co", "Co", "Co", "Si", "Si", "Co", "Co", "Si", "Co", "Si", "O", "O", "Ga", "Ga", "O", "O", "Ga", "Ga", "O", "O", "O", "O", "Ga", "Ga", "O", "O", "Ga", "Ga", "O", "O", "O", "O", "Ga", "Ga", "O", "O", "Ga", "Ga", "O", "O", "O", "O", "Ga", "Ga", "O", "O", "Ga", "Ga", "O", "O", "O", "O", "Ga", "Ga", "O", "O", "Ga", "Ga", "O", "O", "O", "O", "Ga", "Ga", "O", "O", "Ga", "Ga", "O", "O", "O", "O", "Ga", "Ga", "O", "O", "Ga", "Ga", "O", "O", "O", "O", "Ga", "Ga", "O", "O", "Ga", "Ga", "O", "O", "Si", "Si", "Si", "Co", "Co", "Co", "Si", "Co", "Co", "Co", "Co", "Si", "Si", "Co", "Co", "Co", "Co", "Si", "Si", "Co", "Co", "Co", "Co", "Si", "Si", "Co", "Co", "Co", "Co", "Si", "Si"], "cartesian_positions_angstrom": [[-4.339, -3.574, -14.398], [-2.13, -0.558, -14.362], [-2.319, -4.996, -14.081], [-0.292, -2.189, -13.983], [-4.209, -1.387, -13.244], [-0.253, -4.483, -13.341], [1.628, -5.95, -13.389], [-2.475, -2.672, -12.659], [-1.308, -0.887, -12.09], [-4.891, -3.332, -12.067], [-3.123, -4.824, -12.077], [-2.968, -5.732, -10.673], [0.015, -6.123, -10.66], [-3.014, -2.69, -10.308], [-0.097, -2.684, -10.234], [-4.615, -3.762, -9.909], [-1.524, -3.723, -9.676], [-4.548, -5.628, -9.437], [-1.492, -5.614, -9.425], [-3.07, -1.412, -8.865], [0.015, -1.392, -8.827], [0.007, -5.496, -8.091], [-3.046, -5.493, -8.074], [-4.557, -1.277, -7.437], [-1.518, -1.28, -7.425], [-4.558, -3.183, -7.115], [-1.518, -3.16, -7.03], [-0.0, -4.151, -6.786], [-3.037, -4.152, -6.785], [0.002, -0.924, -6.26], [-3.04, -0.924, -6.268], [-3.04, -4.635, -5.019], [0.003, -4.639, -5.022], [0.0, -1.377, -4.484], [-3.038, -1.377, -4.484], [-4.557, -2.371, -4.196], [-1.519, -2.371, -4.196], [-4.557, -4.28, -3.866], [-1.519, -4.28, -3.866], [0.0, -0.043, -3.178], [-3.038, -0.043, -3.178], [-3.038, -4.115, -2.462], [0.0, -4.115, -2.462], [-3.038, -6.005, -1.775], [0.0, -6.005, -1.775], [-4.557, -1.787, -1.445], [-1.519, -1.787, -1.445], [-3.038, -2.78, -1.156], [0.0, -2.78, -1.156], [-4.557, -5.652, -0.616], [-1.519, -5.652, -0.616], [-3.038, -3.248, 0.616], [0.0, -3.248, 0.616], [-4.557, -6.119, 1.156], [-1.519, -6.119, 1.156], [-4.557, -0.985, 1.445], [-1.519, -0.985, 1.445], [-4.557, -2.894, 1.775], [-1.519, -2.894, 1.775], [-4.557, -4.785, 2.462], [-1.519, -4.785, 2.462], [-3.038, -2.729, 3.178], [0.0, -2.729, 3.178], [-3.038, -4.619, 3.866], [0.0, -4.619, 3.866], [-4.557, -0.401, 4.196], [-1.519, -0.401, 4.196], [-3.038, -1.394, 4.484], [0.0, -1.394, 4.484], [-4.561, -4.26, 5.016], [-1.515, -4.264, 5.023], [-3.033, -1.838, 6.268], [-0.006, -1.825, 6.269], [-4.558, -4.729, 6.78], [-1.516, -4.737, 6.789], [-3.04, -5.707, 7.058], [0.004, -5.682, 7.165], [-4.551, -1.468, 7.444], [-1.526, -1.465, 7.447], [-4.576, -3.402, 8.084], [-1.502, -3.413, 8.103], [-0.024, -1.334, 8.818], [-3.013, -1.306, 8.826], [-3.036, -3.329, 9.39], [-0.023, -3.203, 9.474], [-3.035, -5.203, 9.81], [0.01, -5.032, 10.224], [-5.999, -0.147, 10.323], [-3.11, -0.143, 10.387], [-4.488, -2.823, 10.524], [-1.623, -2.97, 10.646], [-4.445, -2.056, 12.012], [0.024, -5.065, 12.153], [-1.665, -2.544, 12.279], [-0.2, -0.808, 12.507], [-2.878, -0.606, 12.754], [0.221, -3.157, 13.238], [-3.321, -5.274, 13.265], [-3.333, -3.006, 13.808], [0.647, -5.66, 14.326], [-1.424, -4.458, 14.299], [-4.917, -1.142, 14.501], [0.756, -3.408, 15.33], [-2.838, -0.474, 15.227], [-3.569, -4.849, 15.556], [-1.175, -2.005, 15.04], [-3.606, -2.328, 16.283], [-0.078, -5.092, 16.593], [-1.87, -3.669, 16.541], [-5.91, -0.589, 16.526], [0.191, -2.771, 17.449], [-2.232, -6.06, 17.321], [-3.997, -4.387, 17.894], [-1.76, -1.362, 17.578], [-3.767, -2.232, 18.622], [0.213, -5.33, 18.79], [-1.636, -3.996, 18.795], [-5.516, -0.736, 18.857], [0.632, -3.295, 19.858], [-2.983, -0.401, 19.669], [-3.246, -5.072, 20.11], [-1.192, -1.923, 19.7]]}}], "notes_on_the_results": {"notes": ["the search could add or remove atoms at the chemical potentials given, as if from a reservoir, and the interface energy includes what that gained; had the two crystals been their only source, with pure elements left over, the same cells would give 1.70 J/m², or less if those elements reacted in turn", "the valence edge is the highest level on the k-mesh, without spin–orbit coupling, so the gap and the hole barrier may be a little over this method's converged values", "the learned potential has no spin; in r²SCAN the moments were started parallel, and some may have turned over; no other start was tried, though another order may lie lower, and the real crystal may be antiferromagnetic or nonmagnetic"]}, "run_times": ["structure search with the learned potential PET-MAD (122 atoms): 802 s on 16 vCPUs (AMD EPYC).", "r²SCAN relaxation (122 atoms): 373 s on 16 vCPUs (Intel Xeon).", "r²SCAN single point (122 atoms): 2,330 s on 16 vCPUs (Intel Xeon).", "r²SCAN relaxation of the bulk contact, strained and unstrained, in the DFT code (12 atoms): 232 s on 4 vCPUs (AMD EPYC)."]}